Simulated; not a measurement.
{"formula": "Hf3Co2Si3", "space_group": "Cmcm", "property": "magnetic ground state among collinear orders", "method": {"name": "r²SCAN", "program": "dft", "known_error": "On metals of V to Ni other than oxides and halides in our tests, it told rightly whether a magnet has a net moment or is an antiferromagnet in 82 of 96, made strong magnets' net moments 14% too large on average, and gave moments to 13 of 22 that have no magnetic order. Its competing phases and elements may have used one too. Put on one zero, their energies agreed within 0.13 meV per atom in nine of ten, but about one magnetic run in fifty ended in another state."}, "notes": ["The moments are spins alone, and a site's is that within a sphere whose radius is about 0.4 of its atom's shortest bond.", "The values with spin–orbit coupling rest on a further run, with no atom moved and the spins started along c. All the others leave it out.", "Moments that are too large can reverse the polarisation's sign, as they do in iron.", "r²SCAN puts the magnetic metals Cr, Fe and Co too low in energy beside many of their compounds, so one that has been made can seem unstable, most of all where that element is among its competing phases.", "In our tests r²SCAN made most magnetic metals' net moments too large, a few by over half. A weak moment can be several times too large, and even a large one may not be real."], "caution": "Some of these results are doubtful; see the notes after them.", "values": {"magnetic_order": "ferromagnetic", "kind_of_order_is_decided_in_this_method": false, "net_moment_μB_per_formula_unit": 1.31, "magnetisation_T": 0.13, "site_moments_μB": {"Co": 0.67}, "spin_polarisation_at_fermi_level_percent": -24, "with_spin_orbit": {"sizes_of_spin_moments_μB": {"Co": 0.69}, "net_spin_moment_μB_per_formula_unit": 1.37}, "without_it_on_the_same_k_points": {"sizes_of_spin_moments_μB": {"Co": 0.7}, "net_spin_moment_μB_per_formula_unit": 1.39}, "list_of_orders": [{"order": "parallel spins", "energy_meV_per_magnetic_atom": 0}, {"order": "spins opposed in none of the Co–Co pairs at 2.86 Å, none at 4.32 Å and all at 4.81 Å", "energy_meV_per_magnetic_atom": 2.0}, {"order": "spins opposed in half of the Co–Co pairs at 2.86 Å, none at 4.32 Å and all at 4.81 Å", "energy_meV_per_magnetic_atom": 15.9}, {"order": "spins opposed in half of the Co–Co pairs at 2.86 Å, none at 4.32 Å and none at 4.81 Å (0.5 μB on Co)", "energy_meV_per_magnetic_atom": 17.7}, {"order": "spins opposed in all of the Co–Co pairs at 2.86 Å, none at 4.32 Å and all at 4.81 Å (0.3 μB on Co)", "energy_meV_per_magnetic_atom": 22}]}, "structure": {"cell": {"a": 3.817, "b": 9.865, "c": 12.755}, "sites": [["Hf", "4c", 0, 0.1334, 0.25], ["Hf", "8f", 0, 0.4238, 0.1164], ["Co", "8f", 0, 0.2796, 0.5805], ["Si", "4c", 0, 0.8334, 0.25], ["Si", "8f", 0, 0.1108, 0.0424]], "relaxed_in": "r²SCAN", "starting_structure": "a calculated one from the Materials Project"}, "ground_state": {"method": "r²SCAN", "program": "dft", "energy_above_hull_meV_per_atom": 11}, "notes_on_the_results": {"notes": ["By their coarse meshes of k-points, the list's energies can be several meV off.", "The polarisation is averaged over about 0.1 eV, and is negative since it favours the minority spin.", "The magnetic order is undecided, since the lowest states are too close to rank with confidence. One of them has opposed spins and no net moment, and the values are for another.", "This is the lowest state found from 14 collinear starts. The list's distances and energies, per Co, are from rougher runs with fewer k-points, on the structure relaxed from parallel spins. With the two compared states relaxed and with the full k-points, the best other state lies 0.6 meV per Co higher. The list leaves out further states, from +20 up."]}}